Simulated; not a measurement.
{"formula": "Na2ZnGeO4", "space_group": "Pc", "property": "orbital make-up of the electronic states", "method": {"name": "r²SCAN, with Löwdin's projections of the states", "program": "our DFT code", "known_error": "In our tests on 61 crystals, our DFT code and VASP agreed within 0.05 eV on a centre and 1 point on a share nine times in ten, but another choice of orbitals often changes a share by 10 to 60% of itself, and typically moves a centre by 0.1 eV, or by 0.3 for an early metal's d and 0.7 for a metal's p."}, "notes": ["Our DFT code projects the states on free atoms' orbitals, made orthogonal by Löwdin's method, and our own script averages over energy, so counts and shares are approximate.", "A shell's centre is the mean energy of the middle 80% of its filled states, over all its element's atoms, and its marks are the means around their 10% and 90% points. Its count includes its share of the bonds, so a formally empty shell has one too.", "What a shell has below the lowest energy that is counted, as in the 2s bands of N, O and F, is left out, so its count can be short.", "In our tests against measurement (in arXiv:1505.05245 and arXiv:2007.11150), r²SCAN put the d states of Zn and Cd 1.6 to 3.2 eV too high.", "Energies are from the valence-band top, and states are counted down to −12 eV, or −17 for Zn 3d and Ge 4s. A shell may have gaps between its marks, so its centre is a mean and needn't be a level. Weight in a distant band can pull a mark far out, and the centre too.", "The shares of the highest filled and the lowest empty state are means over any states that are degenerate with them. Those within 0.3 eV can differ, since a flatter band nearby can outweigh that state.", "The remaining notes are on the crystal's structure and ground state.", "The gap in r²SCAN is typically 20 to 30% too narrow, by our tests."], "caution": "Some of these results are doubtful; see the notes after them.", "values": {"filled_shells": {"Zn 3d": {"electrons_per_atom": 9.9, "centre_eV": -3.73, "lower_mark_eV": -4.6, "upper_mark_eV": -1.3}, "Ge 4s": {"electrons_per_atom": 0.5, "centre_eV": -6.54, "lower_mark_eV": -6.7, "upper_mark_eV": -4.5}, "Ge 4p": {"electrons_per_atom": 1.0, "centre_eV": -3.43, "lower_mark_eV": -4.7, "upper_mark_eV": -1.7}, "O 2p": {"electrons_per_atom": 5.2, "centre_eV": -1.82, "lower_mark_eV": -4.9, "upper_mark_eV": -0.2}}, "shares_within_0.3_eV_of_the_valence_band_top_percent": {"O 2p": 85, "Zn 3d": 12, "the rest": 2}, "shares_within_0.3_eV_of_the_conduction_band_bottom_percent": {"O 2p": 8, "Ge 4s": 7, "the rest": 85}, "shares_of_the_highest_filled_state_percent": {"O 2p": 86, "Zn 3d": 12, "the rest": 2}, "shares_of_the_lowest_empty_state_percent": {"Ge 4s": 6, "O 2p": 5, "the rest": 88}}, "structure": {"cell": {"a": 5.314, "b": 5.573, "c": 8.9, "beta": 126.57}, "sites": [["Na", "2a", 0, 0.1793, 0], ["Na", "2a", 0.2526, 0.3197, 0.7552], ["Zn", "2a", 0.5157, 0.1864, 0.5054], ["Ge", "2a", 0.7675, 0.3157, 0.2527], ["O", "2a", 0.1222, 0.2939, 0.2784], ["O", "2a", 0.4788, 0.1544, 0.0501], ["O", "2a", 0.658, 0.3795, 0.7268], ["O", "2a", 0.8331, 0.206, 0.4584]], "relaxed_in": "r²SCAN", "starting_structure": "a measured one from the Crystallography Open Database"}, "ground_state": {"method": "r²SCAN", "program": "our DFT code", "energy_above_hull_meV_per_atom": 0, "magnetic_order": "none"}, "notes_on_the_results": {"notes": ["The rest of the states lies in shells that aren't named, such as most elements' outer s, or in no orbital, as between the atoms. At the conduction-band bottom it is so large that the named shells are a poor description. Most metals' empty p shells aren't projected on, so their neighbours' counts and shares take in part of that weight."]}, "run_times": {"this_property": ["Our DFT code, r²SCAN single point with density of states (16 atoms, 100 k-points, 880-point k-mesh for the density of states): 35 s on 16 vCPUs (AMD EPYC)."]}}